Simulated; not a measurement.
{"material": "amorphous SiO₂/largely crystalline HfO₂ with an oxide layer of 75% Mo and 25% Tc", "family": "dipole layers between amorphous silica and largely crystalline hafnia", "design": {"dopant": "Tc", "codopant": "Mo", "share": 75}, "added_cations_1e14_per_cm2": {"Mo": 5.44, "Tc": 1.81}, "method": "Learned potentials made this structure. NEP89 quenched the two films, and PET-MAD relaxed them, and then, with every mass set to 25 u, melted the middle of the stack at 5000 K, held it at 3200 K for 4.5 ps, cooled it to 1400 K in 9 ps and then to 100 K, and relaxed it. r²SCAN at 500 eV (PAW, Γ point, dipole correction) then relaxed it for up to 12 steps, towards 0.12 eV/Å. Atoms tagged 0 stayed where the potentials put them, and those tagged 2 moved as one body. The undoped stacks' and crystalline oxides' values were calculated beforehand in the DFT code, with the same PAW files. A threshold shift is the vacuum step of a blank, which is the same stack with a layer of HfO₂, less this stack's. In trials with Tc alone, no chain of bonds joined the silica to the hafnia in 8 of 11 cells. The shift of such a cell is that of two separate faces with the oxide between them, and not of a bonded gate stack.", "check_against_measurements": "This method missed its check: for six elements, differences between mean shifts were 0.32 V off, where 0.25 was allowed and predicting no change gives 0.44. That supports a large change's direction, and not its size. The other quantities are unchecked. No measured shift was compared for Mo. No measured shift was compared for Tc.", "limits": "There is no silicon channel, gate metal or fixed charge, and the layer was put at the interface by hand. The potentials have no explicit long-range electrostatics. PET-MAD's energies favour large dipoles more than r²SCAN's do, so it probably exaggerates differences between layers. The slab's free faces can set its gap. The melt's height is fixed by an assumed volume for each oxide, which the added thickness mostly repeats.", "note": "This is one small glass. Its step scatters from glass to glass by 0.6 to 1.2 V, depending on the layer, so only the mean of many is a prediction. A state's shares are as the DFT code divides it among the atoms, and another division would give other shares.", "zero_of_the_shifts": "The blank only adds HfO₂ to HfO₂, which should shift nothing, yet its vacuum step lies 0.26 ± 0.05 V from that of the stack with no layer, for an unknown cause. So the zero of these shifts is unsure by about that much, and those from the blank were mostly more negative than the measured ones.", "r2SCAN": {"vacuum_step_hafnia_less_silica_eV": -0.986, "slab_gap_eV": 1.066, "highest_filled_state_shares": {"Si": 0.0, "O": 0.96, "Hf": 0.04, "Mo": 0.0, "Tc": 0.0}, "lowest_empty_state_shares": {"Si": 0.02, "O": 0.49, "Hf": 0.0, "Mo": 0.01, "Tc": 0.48}, "threshold_shift_V": -0.641, "largest_force_left_eV_per_angstrom": 0.086, "dopants": {"Mo": {"effective_coordination_number": 3.98, "oxygen_bond_angstrom": 1.786, "share_of_its_oxygens_on_Si": 0.28, "share_of_its_oxygens_on_Hf": 0.36}, "Tc": {"effective_coordination_number": 4.1, "oxygen_bond_angstrom": 1.742, "share_of_its_oxygens_on_Si": 0.22, "share_of_its_oxygens_on_Hf": 0.44}}, "Si_O_Si_bridges": 44, "oxygens_on_one_Si": 9, "O_O_bonds": 0}, "structure_from_the_learned_potentials": {"cell_angstrom": [10.5, 10.5, 31.0], "elements": "Si Si O O Si O O Si O Si Si Si O O O O Si Si O O O O Si O O O O O Si O Si O O O O O Si O Si O Si O O O O O O O O O Si O Si Si Si Si O Si O O O O O Si Si O O O O O O Si O O O O O O Hf O O O O O Hf O O Hf O Hf O O Hf O O O Hf Hf O Hf Hf O O Hf O O O O Hf Hf O Hf Hf Hf O O O O Hf O O O O O O O Hf O Hf Hf O O Hf O O O O Hf Hf Hf O Hf O O O O O O Mo O O O O O Tc Tc O O O Mo O O O Mo O O Mo O O O Mo O O O O O Mo", "tags": "100111101110010111010010101001011010100111000111111010001110000100111010112212212112222221111121121222211212222121211112221111112122212121211122111111111111111111111111111111111", "positions_angstrom": [[8.564, 6.62, 14.106], [10.06, 7.42, 6.229], [2.42, 7.739, 7.367], [3.523, 8.059, 9.685], [9.62, 9.624, 13.742], [0.518, 3.405, 9.39], [6.008, 5.732, 9.9], [6.4, 3.985, 6.775], [7.288, 6.696, 15.135], [2.663, 1.691, 11.906], [7.743, 2.417, 11.435], [7.18, 6.887, 5.923], [9.618, 8.591, 7.281], [5.536, 9.932, 10.272], [2.889, 2.609, 8.292], [0.633, 9.474, 9.751], [0.218, 3.469, 10.997], [7.268, 4.755, 9.513], [6.654, 5.325, 5.833], [0.092, 5.032, 11.479], [2.307, 5.9, 5.572], [6.117, 7.909, 5.192], [4.824, 5.229, 10.904], [0.992, 3.598, 6.766], [4.001, 4.178, 9.985], [8.722, 7.001, 5.363], [9.768, 7.556, 10.946], [6.251, 1.048, 8.339], [8.091, 9.01, 7.646], [7.033, 3.435, 10.406], [3.432, 8.661, 8.218], [2.224, 0.823, 10.534], [6.928, 2.401, 12.87], [0.709, 1.144, 8.213], [9.234, 7.105, 17.197], [4.889, 4.062, 7.345], [9.341, 6.046, 11.274], [2.571, 5.163, 8.046], [4.986, 8.916, 5.817], [1.709, 7.937, 11.639], [1.595, 0.167, 9.199], [4.305, 1.187, 11.771], [0.806, 8.001, 5.325], [0.138, 6.085, 6.99], [6.625, 2.439, 6.194], [2.232, 0.562, 13.157], [7.591, 0.977, 10.728], [9.165, 8.124, 14.039], [9.318, 2.768, 11.482], [8.593, 5.526, 9.95], [3.269, 7.834, 11.25], [2.778, 10.134, 8.21], [0.367, 8.701, 11.139], [1.266, 2.675, 8.1], [3.678, 4.028, 8.412], [6.469, 0.862, 6.714], [3.9, 6.386, 11.537], [4.981, 10.2, 11.761], [6.737, 7.96, 18.077], [7.447, 4.266, 7.975], [7.717, 10.283, 6.658], [4.834, 8.659, 7.423], [3.55, 8.438, 5.13], [6.804, 0.16, 9.598], [1.484, 5.181, 6.82], [7.299, 7.582, 7.408], [1.402, 2.745, 11.791], [7.846, 9.513, 9.138], [10.314, 9.73, 12.288], [5.354, 0.035, 5.79], [3.979, 8.992, 12.121], [2.321, 7.546, 5.753], [1.049, 2.47, 19.48], [5.099, 0.579, 21.981], [3.671, 4.399, 25.818], [6.116, 7.893, 25.866], [7.688, 7.907, 22.21], [6.436, 6.141, 24.054], [7.553, 0.894, 24.334], [1.399, 7.019, 15.85], [3.715, 6.138, 23.858], [4.812, 9.322, 19.725], [2.513, 4.401, 22.266], [8.97, 9.641, 23.857], [7.553, 4.392, 24.34], [8.924, 7.894, 25.815], [3.67, 0.894, 25.809], [2.304, 7.89, 24.336], [6.111, 0.889, 25.859], [1.759, 2.589, 21.483], [2.312, 0.844, 22.292], [3.544, 2.566, 20.62], [9.048, 9.763, 21.619], [7.929, 0.878, 22.317], [8.918, 0.896, 25.81], [8.477, 0.214, 14.037], [1.184, 7.872, 20.497], [10.218, 6.141, 25.443], [4.402, 0.748, 17.583], [2.304, 4.393, 24.34], [4.969, 9.639, 25.438], [6.435, 2.644, 24.052], [1.19, 9.642, 24.056], [6.599, 4.482, 19.807], [9.519, 1.101, 18.11], [6.115, 4.388, 25.87], [10.095, 1.075, 21.024], [8.963, 2.647, 23.858], [4.967, 6.14, 25.446], [2.301, 0.893, 24.338], [3.714, 2.649, 23.859], [8.919, 6.34, 21.743], [7.556, 7.891, 24.34], [4.968, 2.504, 21.904], [1.185, 6.141, 24.049], [10.482, 3.711, 21.451], [7.497, 6.29, 20.255], [6.313, 9.536, 15.487], [8.654, 2.647, 21.623], [8.922, 4.399, 25.816], [3.717, 9.639, 23.853], [1.184, 2.642, 24.048], [10.21, 8.03, 21.889], [5.023, 6.21, 19.302], [5.237, 4.686, 21.422], [5.672, 3.321, 18.316], [3.828, 9.62, 21.687], [9.606, 5.578, 14.776], [10.217, 9.641, 25.445], [3.831, 6.037, 21.773], [0.866, 7.889, 25.866], [0.86, 0.893, 25.867], [4.966, 2.642, 25.445], [10.386, 6.152, 20.212], [0.865, 4.389, 25.866], [7.979, 4.512, 22.251], [3.674, 7.892, 25.808], [6.435, 8.093, 20.265], [10.215, 2.642, 25.443], [10.416, 4.295, 19.427], [7.737, 9.496, 20.243], [3.362, 9.626, 18.375], [6.44, 9.64, 24.046], [8.964, 6.144, 23.857], [0.357, 4.762, 17.532], [1.68, 4.459, 15.006], [6.197, 10.097, 12.827], [5.038, 1.292, 14.36], [0.652, 5.494, 15.847], [7.245, 5.251, 17.764], [3.179, 5.274, 17.388], [5.378, 4.451, 12.205], [8.579, 3.706, 19.641], [1.594, 0.189, 17.962], [1.914, 0.312, 14.886], [3.514, 6.557, 18.379], [1.839, 1.784, 15.64], [6.682, 2.704, 20.87], [8.342, 6.098, 12.582], [0.284, 0.659, 19.109], [10.381, 9.44, 19.757], [3.335, 2.88, 13.074], [4.963, 7.786, 21.723], [5.944, 1.688, 17.616], [3.023, 9.801, 15.656], [2.428, 7.843, 22.158], [6.621, 0.362, 14.514], [5.208, 3.903, 14.862], [2.401, 9.658, 20.221], [4.22, 7.878, 17.424], [5.09, 3.061, 13.422], [0.303, 9.999, 14.864], [2.102, 7.851, 18.487], [2.634, 6.224, 20.104], [6.902, 0.904, 18.724], [6.914, 1.614, 16.038], [7.566, 6.801, 17.034]]}, "structure_after_r2SCAN": {"cell_angstrom": [10.5, 10.5, 31.0], "elements": "Si Si O O Si O O Si O Si Si Si O O O O Si Si O O O O Si O O O O O Si O Si O O O O O Si O Si O Si O O O O O O O O O Si O Si Si Si Si O Si O O O O O Si Si O O O O O O Si O O O O O O Hf O O O O O Hf O O Hf O Hf O O Hf O O O Hf Hf O Hf Hf O O Hf O O O O Hf Hf O Hf Hf Hf O O O O Hf O O O O O O O Hf O Hf Hf O O Hf O O O O Hf Hf Hf O Hf O O O O O O Mo O O O O O Tc Tc O O O Mo O O O Mo O O Mo O O O Mo O O O O O Mo", "tags": "100111101110010111010010101001011010100111000111111010001110000100111010112212212112222221111121121222211212222121211112221111112122212121211122111111111111111111111111111111111", "positions_angstrom": [[8.888, 6.548, 14.014], [10.06, 7.42, 6.229], [2.42, 7.739, 7.367], [3.57, 8.058, 9.679], [9.846, 9.594, 13.75], [0.537, 3.41, 9.378], [6.07, 5.734, 9.887], [6.4, 3.985, 6.775], [7.656, 6.573, 15.091], [2.793, 1.735, 11.876], [7.901, 2.432, 11.43], [7.18, 6.887, 5.923], [9.618, 8.591, 7.281], [5.62, 9.909, 10.251], [2.889, 2.609, 8.292], [0.706, 9.48, 9.75], [0.334, 3.488, 10.991], [7.356, 4.804, 9.496], [6.654, 5.325, 5.833], [0.176, 5.064, 11.388], [2.307, 5.9, 5.572], [6.117, 7.909, 5.192], [4.898, 5.217, 10.892], [0.992, 3.598, 6.766], [4.054, 4.178, 9.973], [8.722, 7.001, 5.363], [9.852, 7.605, 10.93], [6.251, 1.048, 8.339], [8.091, 9.01, 7.646], [7.245, 3.515, 10.443], [3.432, 8.661, 8.218], [2.262, 0.865, 10.53], [7.09, 2.412, 12.854], [0.709, 1.144, 8.213], [9.787, 6.97, 16.977], [4.889, 4.062, 7.345], [9.438, 6.082, 11.18], [2.571, 5.163, 8.046], [4.986, 8.916, 5.817], [1.798, 7.911, 11.641], [1.625, 0.196, 9.202], [4.395, 1.152, 11.723], [0.806, 8.001, 5.325], [0.138, 6.085, 6.99], [6.625, 2.439, 6.194], [2.315, 0.625, 13.152], [7.668, 1.028, 10.677], [9.461, 8.067, 13.992], [9.49, 2.721, 11.527], [8.671, 5.638, 9.841], [3.354, 7.82, 11.248], [2.778, 10.134, 8.21], [0.483, 8.709, 11.137], [1.266, 2.675, 8.1], [3.678, 4.028, 8.412], [6.469, 0.862, 6.714], [3.985, 6.374, 11.532], [5.077, 10.175, 11.738], [7.302, 7.828, 17.937], [7.447, 4.266, 7.975], [7.717, 10.283, 6.658], [4.834, 8.659, 7.423], [3.55, 8.438, 5.13], [6.862, 0.18, 9.586], [1.484, 5.181, 6.82], [7.299, 7.582, 7.408], [1.6, 2.865, 11.746], [7.901, 9.53, 9.135], [10.508, 9.758, 12.293], [5.354, 0.035, 5.79], [4.069, 8.979, 12.116], [2.321, 7.546, 5.753], [1.666, 2.287, 19.243], [5.716, 0.422, 21.75], [4.308, 4.255, 25.606], [6.753, 7.749, 25.653], [8.316, 7.776, 21.998], [7.073, 5.997, 23.841], [8.19, 0.75, 24.121], [1.854, 6.946, 15.625], [4.352, 5.994, 23.645], [5.353, 9.127, 19.51], [3.139, 4.263, 22.047], [9.606, 9.497, 23.644], [8.19, 4.248, 24.127], [9.56, 7.75, 25.602], [4.306, 0.75, 25.596], [2.941, 7.746, 24.123], [6.748, 0.745, 25.646], [2.398, 2.434, 21.259], [2.953, 0.696, 22.076], [4.179, 2.429, 20.417], [9.645, 9.608, 21.417], [8.559, 0.732, 22.107], [9.554, 0.752, 25.598], [8.662, 0.147, 13.985], [1.76, 7.724, 20.289], [10.854, 5.997, 25.23], [4.82, 0.678, 17.47], [2.941, 4.249, 24.127], [5.606, 9.495, 25.225], [7.072, 2.5, 23.839], [1.826, 9.498, 23.843], [7.249, 4.335, 19.674], [10.06, 0.942, 17.951], [6.752, 4.244, 25.657], [10.718, 0.918, 20.818], [9.6, 2.503, 23.645], [5.603, 5.996, 25.233], [2.938, 0.749, 24.125], [4.351, 2.505, 23.646], [9.541, 6.197, 21.53], [8.193, 7.747, 24.126], [5.598, 2.348, 21.719], [1.822, 5.997, 23.836], [11.125, 3.549, 21.234], [8.111, 6.176, 20.051], [6.48, 9.515, 15.425], [9.294, 2.494, 21.423], [9.558, 4.255, 25.603], [4.354, 9.495, 23.64], [1.821, 2.498, 23.836], [10.824, 7.874, 21.695], [5.619, 6.048, 19.067], [5.85, 4.554, 21.231], [6.167, 3.234, 18.238], [4.41, 9.495, 21.471], [10.004, 5.521, 14.567], [10.853, 9.497, 25.232], [4.428, 5.894, 21.572], [1.503, 7.745, 25.653], [1.497, 0.749, 25.654], [5.603, 2.498, 25.232], [10.995, 5.991, 20.006], [1.501, 4.245, 25.653], [8.591, 4.374, 22.01], [4.31, 7.748, 25.595], [7.042, 7.97, 20.102], [10.852, 2.498, 25.23], [11.039, 4.127, 19.205], [8.312, 9.394, 20.048], [3.891, 9.472, 18.186], [7.077, 9.496, 23.833], [9.6, 6.0, 23.644], [0.866, 4.662, 17.311], [2.08, 4.401, 14.776], [6.322, 10.091, 12.77], [5.244, 1.306, 14.332], [1.074, 5.441, 15.634], [7.861, 5.062, 17.632], [3.728, 5.132, 17.212], [5.493, 4.44, 12.172], [9.214, 3.55, 19.443], [2.086, -0.035, 17.689], [2.133, 0.294, 14.872], [4.118, 6.417, 18.188], [2.162, 1.74, 15.675], [7.314, 2.545, 20.691], [8.484, 6.083, 12.516], [0.854, 0.5, 18.909], [10.948, 9.277, 19.567], [3.522, 2.854, 13.065], [5.563, 7.637, 21.524], [6.364, 1.614, 17.512], [3.343, 9.769, 15.423], [3.039, 7.702, 21.923], [6.81, 0.328, 14.445], [5.421, 3.932, 14.85], [2.952, 9.586, 20.005], [4.736, 7.71, 17.164], [5.27, 3.072, 13.426], [0.512, 9.995, 14.897], [2.664, 7.708, 18.295], [3.22, 6.048, 19.869], [7.369, 0.786, 18.544], [7.25, 1.597, 15.888], [8.116, 6.637, 16.93]]}, "run_times": ["melt and quench of 2 cells with the learned potential PET-MAD, 64 runs (177 atoms): 2,484 to 8,202 s each on 4 vCPUs (AMD EPYC, Intel Xeon).", "r²SCAN relaxation, 128 runs (177 atoms): 149 to 1,150 s each on 16 vCPUs (AMD EPYC, Intel Xeon).", "HSE06 single point, 4 runs (177 atoms): 838 to 1,922 s each on 16 vCPUs (AMD EPYC, Intel Xeon)."]}